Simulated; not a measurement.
{"material": "ZrO2 with Al on 6.25% of the cation sites and Ta on 6.25% of the cation sites, stress-free", "series": ["Fluorite oxides with 2 Al on cation sites and 2 Ta on cation sites, in a cell of 32 formula units, stress-free: the host changes", "ZrO2 with 2 Al on cation sites and 2 X on cation sites, in a cell of 32 formula units, stress-free: the element X changes", "ZrO2 with n Al on cation sites and n Ta on cation sites, in a cell of 32 formula units, stress-free: the number n changes", "ZrO2 with 2 X on cation sites and 2 Ta on cation sites, in a cell of 32 formula units, stress-free: the element X changes"], "method": "Plane-wave PAW DFT in our DFT code, with static nuclei, in a neutral periodic cell of 32 formula units, Zr28Al2Ta2O64. Structures were searched with the learned potential PET-MAD, which also proposed the steps, and relaxed on r²SCAN+rVV10's forces at the k-point (¼, ¼, ¼). Values in r²SCAN, PBEsol and LDA are each relaxed again in that functional, on its own lattice, and HSE06's are single points on the r²SCAN+rVV10 structures. Energies, gaps and charges are taken on four k-points that include Γ, after a search for lower electronic states, which also tries spin in the main method, and in the others if the gap is narrow. A gap is between the last filled and the first empty level there, a defect's included. The smooth cutoff is centred at 570 eV, or 510 eV in HSE06. The cell's edges are free and its angles held. The polar phase's long axis is a, its polar and spacer layers alternate along b, and its polar axis is c. Space groups are those of the pure oxides. The starting state was tested for a plateau by relaxing its atoms further, towards 0.001 eV/Å, and then its cell if they moved, and any fall of over 0.5 meV per formula unit was kept. The reversed states and any minimum on a route weren't tested so. The cations are in one fixed quasi-random arrangement. Coordinations are Hoppe's effective ones, with their weighted bond lengths. The dopants' and vacancies' sites aren't searched again in the reversed state, so it can differ in energy. Uniform reversal is a climbing elastic band on which the rows of anions along c are held in step, as is the ions' net shift along a and b. The atoms are otherwise free. A barrier is its top over the starting state. That top wasn't tested for a second unstable direction, so a lower way may lie beside it. The polarisation is half the charge that a reversal moves along c, by Berry phases. Those phases, and the images' and the reversed state's energies, are at (¼, ¼, ¼). The steepest slope is the field along c at which the band's own path would run downhill throughout. Nothing is relaxed in a field, so it only estimates the intrinsic coercive field. Real films switch by nuclei and moving walls, at lower fields. The free path holds no atoms, and its barrier depends on the cell's size. It was searched with PET-MAD, on which its way between the saddles rests. The other methods have only the saddle that is highest in the main one.", "known_errors": ["The checks against measurements give mean differences, for r²SCAN+rVV10 unless another method is named. Our marks were set beforehand. A value's is in brackets, and changes between compositions or stresses have to be within 50% of their size, with 80% going the right way.", "The polarisation by the tetragonal route, against spontaneous ones inferred from Y-doped HfO2 films: 12% off on 3 values (mark 20%). This met our marks.", "That polarisation, against √3 times the remanent one of (111) HfO2 films with Ce, Y or Zr: 2.1 times as large on 5 values (mark 20%); the changes are 46% off; 2 of 2 go the right way. This missed our marks. A remanent value counts only the part of a film that is polar and switches.", "The steepest slope of a uniform reversal's energy against its polarisation, on the route where it's least, against the coercive fields along c of (111) HfO2 films with Ce, Y or Zr: 7.7 times as large on 5 values (mark 50%). This missed our marks. Films switch by nuclei and moving walls.", "Barriers have no measured values. Other dopants weren't checked, nor the effects of vacancies or strain.", "VASP's r²SCAN+rVV10 differs by 4% on 22 barriers (of 74 meV per formula unit on average).", "In undoped crystals, on 24 barriers (of 106 meV per formula unit on average), the differences from the RPA are 5% for r²SCAN+rVV10, 7% for r²SCAN, 5% for PBEsol, 9% for LDA and 12% for HSE06.", "The free path is searched twice, the second time harder, and the lower sound one is kept. ", "Our DFT code warns that the Berry phases' mesh is coarse, but 2×2×4 k-points changed 15 polarisations by 0.3% at most.", "Another quasi-random arrangement of the dopants changed 48 uniform barriers by 11% on average, and 37 meV per formula unit at most."], "doubts": ["Some of these results are doubtful; see the notes after them."], "starting_state": {"r²SCAN+rVV10": {"a_b_c_A": [5.273, 5.019, 5.056], "volume_per_cation_site_A3": 33.45, "by_element": {"Al": {"coordination": 5.7, "bond_A": 1.962, "bader_charge_e": 2.6}, "Zr": {"coordination": 6.6, "bond_A": 2.137, "bader_charge_e": 2.69}, "Ta": {"coordination": 6.4, "bond_A": 2.033, "bader_charge_e": 3.04}, "O": {"coordination": 3.3, "bond_A": 2.116, "bader_charge_e": -1.35}}, "mean_anion_shifts_from_fluorite_A": {"tetragonal_along_a": 0.379, "polar_along_c": 0.251, "antipolar_along_c": 0.272}}, "gap_eV": {"r²SCAN+rVV10": 4.17, "HSE06": 5.3}}, "uniform_reversal": {"by the tetragonal structure": {"motion": "The threefold oxygens go back through their fluorite sites, and the same layers end polar.", "barrier_meV_per_formula_unit": {"r²SCAN+rVV10": 27.2, "PBEsol": 29.7, "HSE06": 24.4}, "polarisation_uC_per_cm2": {"r²SCAN+rVV10": 47.5, "r²SCAN": 44.4, "PBEsol": 48.7, "LDA": 51.8}, "steepest_slope_as_a_field_there_and_back_MV_per_cm": {"r²SCAN+rVV10": [6.7, 8.4], "r²SCAN": [7.0, 7.5], "PBEsol": [6.3, 9.2], "LDA": [7.3, 8.7]}, "reversed_state's_energy_meV_per_formula_unit": {"r²SCAN+rVV10": 3.1, "r²SCAN": 3.1, "PBEsol": 3.0, "LDA": 3.0}, "r²SCAN+rVV10": {"tetragonal_minimum": "yes", "anions'_mean_travel_against_the_cations_A": 0.504, "effective_charge_of_an_anion_over_that_travel_e": -1.97, "images": {"charge_switched_uC_per_cm2": [0.0, 6.5, 12.8, 19.6, 26.9, 34.8, 43.4, 52.1, 62.5, 72.5, 80.5, 87.8, 95.0], "energy_meV_per_formula_unit": [0.0, 4.1, 11.3, 14.6, 11.6, 3.9, -0.7, 5.8, 20.3, 27.6, 22.3, 10.1, 3.1], "largest_force_left_eV_per_A": 0.06}}, "top": {"r²SCAN+rVV10": {"a_b_c_A": [5.269, 5.053, 5.059], "volume_per_cation_site_A3": 33.68, "by_element": {"Al": {"coordination": 4.2, "bond_A": 1.865, "bader_charge_e": 2.59}, "Zr": {"coordination": 6.2, "bond_A": 2.124, "bader_charge_e": 2.69}, "Ta": {"coordination": 5.6, "bond_A": 2.004, "bader_charge_e": 3.03}, "O": {"coordination": 3.0, "bond_A": 2.095, "bader_charge_e": -1.35}}, "mean_anion_shifts_from_fluorite_A": {"tetragonal_along_a": 0.356, "polar_along_c": -0.129, "antipolar_along_c": -0.127}}, "gap_eV": {"r²SCAN+rVV10": 4.29, "HSE06": 5.42}}}, "with the layers changing roles": {"motion": "The spacer layers turn polar as the polar ones turn into spacers. Halfway is the Pbcn structure, or the tetragonal one where the antipolar shift vanishes.", "barrier_meV_per_formula_unit": {"r²SCAN+rVV10": 60.0, "r²SCAN": 32.9, "PBEsol": 63.6, "HSE06": 22.3}, "HSE06_along_the_band": {"about": "The r²SCAN+rVV10 top is image 5, where the start is 0. HSE06 was run on each inner image whose r²SCAN+rVV10 energy over the start is positive and exceeds 80% of HSE06's at that top, and its highest counts as its top. Its own path wasn't relaxed.", "energy_by_image_meV_per_formula_unit": {"1": 2.8, "2": 15.2, "3": 22.1, "4": 17.9, "5": 4.7, "6": 6.5, "7": 5.8, "8": 17.7, "9": 22.3, "10": 17.0, "11": 9.4, "the band's end": 8.8}}, "another_way": "In r²SCAN+rVV10 this band keeps an antipolar shift halfway, as the Pbcn structure does. A second band to the same state, begun by the tetragonal structure, has a barrier of 33.0 meV per formula unit. So this route's other values aren't for the lowest way to that state.", "polarisation_uC_per_cm2": {"r²SCAN+rVV10": 46.7, "r²SCAN": 40.0, "PBEsol": 48.4, "LDA": 51.4}, "steepest_slope_as_a_field_there_and_back_MV_per_cm": {"r²SCAN+rVV10": [10.8, 9.4], "r²SCAN": [7.1, 6.5], "PBEsol": [11.4, 9.9]}, "reversed_state's_energy_meV_per_formula_unit": {"r²SCAN+rVV10": 9.3, "r²SCAN": 7.3, "PBEsol": 8.6, "LDA": 9.1}, "no_field": "In LDA the band takes another way, or is too irregular for one.", "antipolar_shift_near_halfway_A": {"r²SCAN+rVV10": 0.35, "r²SCAN": 0.36, "PBEsol": 0.35, "LDA": 0.02}, "r²SCAN+rVV10": {"anions'_mean_travel_against_the_cations_A": 0.495, "effective_charge_of_an_anion_over_that_travel_e": -1.97, "images": {"charge_switched_uC_per_cm2": [0.0, 10.3, 20.8, 30.3, 39.0, 45.9, 46.7, 46.9, 55.1, 63.5, 73.0, 83.6, 93.4], "energy_meV_per_formula_unit": [0.0, 9.3, 31.4, 50.4, 58.9, 60.3, 59.6, 59.7, 59.1, 51.5, 34.1, 16.6, 9.3], "largest_force_left_eV_per_A": 0.04}}, "top": {"r²SCAN+rVV10": {"a_b_c_A": [5.635, 4.944, 5.164], "volume_per_cation_site_A3": 35.97, "by_element": {"Al": {"coordination": 5.8, "bond_A": 1.95, "bader_charge_e": 2.6}, "Zr": {"coordination": 5.7, "bond_A": 2.092, "bader_charge_e": 2.7}, "Ta": {"coordination": 5.7, "bond_A": 1.982, "bader_charge_e": 3.05}, "O": {"coordination": 2.8, "bond_A": 2.071, "bader_charge_e": -1.36}}, "mean_anion_shifts_from_fluorite_A": {"tetragonal_along_a": 0.556, "polar_along_c": 0.008, "antipolar_along_c": 0.357}}, "gap_eV": {"r²SCAN+rVV10": 4.55, "HSE06": 5.66}}}, "across the cation planes": {"motion": "The threefold oxygens go on through a plane of cations, by the Pbcm structure. That moves charge the opposite way to the other two routes.", "barrier_meV_per_formula_unit": {"r²SCAN+rVV10": 126.3, "r²SCAN": 141.4, "PBEsol": 128.2, "LDA": 122.8, "HSE06": 160.4}, "polarisation_uC_per_cm2": {"r²SCAN+rVV10": 74.7, "r²SCAN": 78.5, "PBEsol": 73.6, "LDA": 72.3}, "steepest_slope_as_a_field_there_and_back_MV_per_cm": {"r²SCAN+rVV10": [14.0, 15.0], "r²SCAN": [14.8, 16.1], "PBEsol": [14.0, 14.4], "LDA": [14.0, 14.3]}, "reversed_state's_energy_meV_per_formula_unit": {"r²SCAN+rVV10": 2.4, "r²SCAN": 1.0, "PBEsol": 2.5, "LDA": 2.9}, "r²SCAN+rVV10": {"anions'_mean_travel_against_the_cations_A": 0.772, "effective_charge_of_an_anion_over_that_travel_e": -2.02, "images": {"charge_switched_uC_per_cm2": [0.0, 8.6, 20.0, 35.0, 52.8, 72.3, 96.0, 115.3, 129.8, 141.4, 149.3], "energy_meV_per_formula_unit": [0.0, 7.6, 34.5, 75.2, 110.9, 126.4, 106.1, 70.8, 32.4, 7.6, 2.4], "largest_force_left_eV_per_A": 0.04}}, "top": {"r²SCAN+rVV10": {"a_b_c_A": [5.257, 4.957, 4.992], "volume_per_cation_site_A3": 32.52, "by_element": {"Al": {"coordination": 5.4, "bond_A": 1.96, "bader_charge_e": 2.6}, "Zr": {"coordination": 6.2, "bond_A": 2.13, "bader_charge_e": 2.67}, "Ta": {"coordination": 5.8, "bond_A": 1.994, "bader_charge_e": 3.01}, "O": {"coordination": 3.0, "bond_A": 2.094, "bader_charge_e": -1.35}}, "mean_anion_shifts_from_fluorite_A": {"tetragonal_along_a": 0.367, "polar_along_c": 0.617, "antipolar_along_c": 0.618}}, "gap_eV": {"r²SCAN+rVV10": 4.05, "HSE06": 5.14}}}}, "easiest_uniform_route": {"r²SCAN+rVV10": "by the tetragonal structure", "PBEsol": "by the tetragonal structure", "HSE06": "with the layers changing roles", "note": "r²SCAN+rVV10 counts the second band with the layers changing roles. The other methods have only the first bands."}, "lowest_free_path_found": {"search": "PET-MAD relaxed 14 paths, towards 3 reversed states. The one that was kept, by its r²SCAN+rVV10 top, began as the route with the layers changing roles, taken as a moving front. It has 1 high summit in PET-MAD, of which r²SCAN+rVV10 refined 1. No path began from the second, lower band with the layers changing roles, which might have led to a lower one.", "barrier_meV_per_formula_unit": {"r²SCAN+rVV10": 10.7, "r²SCAN": 6.8, "PBEsol": 14.4, "LDA": 13.3}, "r²SCAN+rVV10": {"barrier_eV_per_cell": 0.34, "barrier_over_the_lowest_uniform_one": 0.39, "rows_of_oxygen_at_the_top": {"under a fifth of the way": 7, "on their way": 8, "over four fifths of the way": 1}}, "top": {"r²SCAN+rVV10": {"a_b_c_A": [5.274, 5.047, 5.068], "volume_per_cation_site_A3": 33.73, "by_element": {"Al": {"coordination": 4.5, "bond_A": 1.864, "bader_charge_e": 2.59}, "Zr": {"coordination": 6.2, "bond_A": 2.127, "bader_charge_e": 2.69}, "Ta": {"coordination": 6.1, "bond_A": 2.009, "bader_charge_e": 3.04}, "O": {"coordination": 3.0, "bond_A": 2.096, "bader_charge_e": -1.35}}, "mean_anion_shifts_from_fluorite_A": {"tetragonal_along_a": 0.362, "polar_along_c": 0.136, "antipolar_along_c": 0.146}}, "gap_eV": {"r²SCAN+rVV10": 4.31, "HSE06": 5.45}}}, "changes": {"from": "ZrO2, stress-free", "the barrier to uniform reversal by the tetragonal structure, in meV per formula unit": {"r²SCAN+rVV10": -15.0, "PBEsol": -11.8, "HSE06": -16.7, "methods_agree_on_the_sign": "yes"}, "the barrier to uniform reversal with the layers changing roles, in meV per formula unit": {"r²SCAN+rVV10": -49.1, "r²SCAN": -46.3, "PBEsol": -44.4, "HSE06": -37.2, "methods_agree_on_the_sign": "yes among these, but there is no value in LDA", "note": "The other case's record lists a doubt on this."}, "the barrier to uniform reversal across the cation planes, in meV per formula unit": {"r²SCAN+rVV10": -2.8, "r²SCAN": -1.0, "PBEsol": -6.6, "LDA": -7.9, "HSE06": -3.4, "methods_agree_on_the_sign": "too close to tell"}, "the barrier on the lowest free path found, in meV per formula unit": {"r²SCAN+rVV10": -31.5, "r²SCAN": -34.0, "PBEsol": -27.2, "LDA": -25.0, "methods_agree_on_the_sign": "yes", "note": "The two paths lead to different reversed states, by different routes, which the methods can rank differently. The two paths differ in kind, as only one has its rows in step at its top."}, "the polarisation that reverses by the tetragonal structure, in μC/cm²": {"r²SCAN+rVV10": -6.2, "r²SCAN": -7.3, "PBEsol": -5.8, "LDA": -4.6, "methods_agree_on_the_sign": "yes"}, "the polarisation that reverses across the cation planes, in μC/cm²": {"r²SCAN+rVV10": 8.2, "r²SCAN": 10.7, "PBEsol": 7.4, "LDA": 6.2, "methods_agree_on_the_sign": "yes"}}, "r²SCAN+rVV10_structure_at_the_top_by_the_tetragonal_structure": {"cell_A": [[10.538, 0.0, 0.0], [0.0, 10.106, 0.0], [0.0, 0.0, 10.119]], "fractional_positions": {"Al": "0.9884 0.9932 0.0217; 0.4896 0.5003 0.5205", "Zr": "0.9872 0.0078 0.5271; 0.0021 0.2351 0.2646; 0.0078 0.2339 0.7893; 0.9902 0.4978 0.0241; 0.9976 0.5035 0.5229; 0.0026 0.7580 0.2635; 0.0055 0.7516 0.7830; 0.2654 0.0065 0.2734; 0.2573 0.9998 0.7792; 0.2443 0.2430 0.0306; 0.2367 0.2444 0.5348; 0.2509 0.4954 0.7738; 0.2430 0.7454 0.0227; 0.2343 0.7530 0.5192; 0.4957 0.0017 0.0221; 0.4885 0.0055 0.5268; 0.5052 0.2525 0.2819; 0.5033 0.2625 0.7623; 0.4888 0.5036 0.0258; 0.5123 0.7380 0.2848; 0.7568 0.9980 0.2724; 0.7519 0.0093 0.7787; 0.7316 0.2472 0.0200; 0.7407 0.2485 0.5224; 0.7648 0.5004 0.2792; 0.7633 0.5053 0.7695; 0.7375 0.7447 0.0289; 0.7475 0.7476 0.5267", "Ta": "0.2574 0.5099 0.2823; 0.5078 0.7367 0.7678", "O": "0.1579 0.1311 0.1686; 0.1004 0.1297 0.4110; 0.1404 0.1149 0.6613; 0.0952 0.1020 0.9213; 0.0825 0.3566 0.1229; 0.1746 0.3774 0.3819; 0.0862 0.3594 0.6321; 0.1611 0.3496 0.8772; 0.1534 0.6128 0.1508; 0.1025 0.6214 0.3897; 0.1553 0.6141 0.6414; 0.1026 0.6107 0.8985; 0.0804 0.8645 0.1086; 0.1589 0.8680 0.3693; 0.0780 0.8571 0.6216; 0.1721 0.8452 0.8629; 0.4035 0.1363 0.1479; 0.3536 0.1433 0.3993; 0.3901 0.1344 0.6497; 0.3490 0.1240 0.9031; 0.3276 0.3973 0.1420; 0.4206 0.4116 0.3795; 0.3418 0.3844 0.6348; 0.4033 0.3833 0.8887; 0.3964 0.6403 0.1413; 0.3438 0.6441 0.3836; 0.4192 0.6310 0.6335; 0.3537 0.6355 0.8819; 0.3311 0.8995 0.1123; 0.4153 0.8921 0.3724; 0.3284 0.8942 0.6183; 0.4232 0.8808 0.8633; 0.6496 0.1129 0.1465; 0.6009 0.1144 0.4005; 0.6406 0.1282 0.6508; 0.5960 0.1249 0.8957; 0.5754 0.3543 0.1182; 0.6718 0.3468 0.3593; 0.5828 0.3796 0.6129; 0.6572 0.3692 0.8703; 0.6450 0.6098 0.1512; 0.5985 0.6051 0.4155; 0.6593 0.6440 0.6697; 0.5936 0.6244 0.8979; 0.5842 0.8583 0.1337; 0.6609 0.8553 0.3815; 0.5770 0.8668 0.6392; 0.6626 0.8655 0.8847; 0.9088 0.1049 0.1421; 0.8506 0.1332 0.3939; 0.8922 0.1418 0.6470; 0.8459 0.1450 0.8928; 0.8347 0.3781 0.1258; 0.9232 0.3908 0.3698; 0.8314 0.4021 0.6115; 0.9135 0.3944 0.8679; 0.8988 0.6206 0.1535; 0.8539 0.6330 0.4026; 0.9053 0.6355 0.6509; 0.8516 0.6377 0.9014; 0.8380 0.8675 0.1402; 0.9105 0.8896 0.3804; 0.8294 0.8984 0.6276; 0.9177 0.9027 0.8821"}}, "notes_on_the_results": {"doubts": ["In LDA the band with the layers changing roles settled on another way than in r²SCAN+rVV10, so its top (35.0 meV per formula unit) isn't counted as this route's barrier.", "In r²SCAN+rVV10 the band with the layers changing roles turns sharply at its highest image, which thus wasn't climbing when the band ended. So that barrier is only that image's height, and may be no saddle's.", "The structure found as the free path's top lies no higher than an end of its path in HSE06 (6.9 meV per formula unit), so it's no top there, and isn't given as a barrier.", "The free path's top lies at 1.25 eV a cell in PET-MAD and 0.34 in r²SCAN+rVV10, where an atom has moved 0.60 Å from the path. So the search is a poor guide here, and it wasn't tested that this saddle still joins the two states."]}, "run_times": ["tighter r²SCAN+rVV10 relaxations of the phases in our DFT code, 12 runs (96 atoms): 56 to 338 s each on 8 vCPUs (AMD EPYC, Intel Xeon).", "one route's r²SCAN+rVV10 relaxations and elastic bands in our DFT code, with starts and steps from PET-MAD, 4 runs (96 atoms): 996 to 1,800 s each on 8 vCPUs (Intel Xeon).", "a search for paths with PET-MAD, and its r²SCAN+rVV10 saddles in our DFT code, 2 runs (96 atoms): 741 to 1,015 s each on 16 vCPUs (Intel Xeon 6975P-C).", "r²SCAN+rVV10 single points in our DFT code, with a search for lower electronic states and Bader charges (96 atoms): 1,399 s on 16 vCPUs (AMD EPYC 9755).", "the phases, bands and saddle relaxed again in r²SCAN, in our DFT code, with steps from PET-MAD (96 atoms): 2,543 s on 8 vCPUs (Intel Xeon).", "tighter r²SCAN relaxations of the phases in our DFT code (96 atoms): 186 s on 8 vCPUs (AMD EPYC).", "r²SCAN single points in our DFT code, with a search for lower electronic states (96 atoms): 372 s on 16 vCPUs (Intel Xeon).", "the phases, bands and saddle relaxed again in PBEsol, in our DFT code, with steps from PET-MAD (96 atoms): 1,544 s on 8 vCPUs (Intel Xeon).", "tighter PBEsol relaxations of the phases in our DFT code (96 atoms): 294 s on 8 vCPUs (Intel Xeon).", "PBEsol single points in our DFT code, with a search for lower electronic states (96 atoms): 112 s on 16 vCPUs (Intel Xeon).", "the phases, bands and saddle relaxed again in LDA, in our DFT code, with steps from PET-MAD (96 atoms): 1,887 s on 8 vCPUs (AMD EPYC).", "tighter LDA relaxations of the phases in our DFT code (96 atoms): 194 s on 8 vCPUs (Intel Xeon).", "LDA single points in our DFT code, with a search for lower electronic states (96 atoms): 165 s on 16 vCPUs (Intel Xeon).", "HSE06 single points in our DFT code, with a search for lower electronic states (96 atoms): 1,428 s on 16 vCPUs (AMD EPYC).", "r²SCAN+rVV10 single points in our DFT code, with a search for lower electronic states and Berry phases (96 atoms): 1,355 s on 16 vCPUs (Intel Xeon 6975P-C).", "r²SCAN single points in our DFT code, with a search for lower electronic states and Berry phases (96 atoms): 906 s on 16 vCPUs (AMD EPYC).", "PBEsol single points in our DFT code, with a search for lower electronic states and Berry phases (96 atoms): 242 s on 16 vCPUs (AMD EPYC).", "LDA single points in our DFT code, with a search for lower electronic states and Berry phases (96 atoms): 189 s on 16 vCPUs (AMD EPYC).", "r²SCAN+rVV10 single points in our DFT code, with a search for lower electronic states, 3 runs (96 atoms): 156 to 258 s each on 16 vCPUs (AMD EPYC, Intel Xeon).", "HSE06 single points in our DFT code, with a search for lower electronic states, 2 runs (96 atoms): 12 to 75 s each on one H100."]}